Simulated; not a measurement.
{"property": "formation energy and charge levels of a defect in a 2D semiconductor or insulator", "host": "monolayer GaS (GaSe type)", "formula": "GaS", "defect": "Na on a site of Ga", "symbol": "Na_Ga", "series": ["Atoms on a site of Ga, in monolayer GaS, with what is put in changing", "Monolayers with Na on the site of a cation, with the host changing"], "method": "Plane-wave PAW DFT in our DFT code, on a free-standing monolayer that repeats only in its plane, with no symmetry and no vibrations. r²SCAN+rVV10 made 75 rough relaxations in a cell of 48 sites at one k-point, from different sites, remade bonds, random moves and net spins, and from the lowest neutral shapes among 120 relaxations in a learned potential. The search had no starts from the learned potential PET-MAD. In 3,051 other cases its starts gave a neutral form over 0.1 eV (4% of a typical gap) below the other first starts' in 1.0%, and such a form of another defect in 2.4%. That test covered only neutral states. r²SCAN+rVV10 relaxed the lowest few at each charge in the main cell of 144 sites at Γ, and HSE06, which has no dispersion here, relaxed the lowest few of those, and each charge's shape at the next. r²SCAN+rVV10 also tried HSE06's lowest. rev-vdW-DF2 relaxed only r²SCAN+rVV10's lowest, or failing that HSE06's. Each of these three functionals has its own lattice, which is held. Forces were brought under 0.025 eV/Å. The charges from −2 to +2 were tried. The screened hybrid is a single point on HSE06's structure. It is r²SCAN with a share of exact exchange that follows the sheet's calculated screening, from 15% at short range to 100% at long range. Spin–orbit coupling is only in the values that name it, which are single points with any moment along the normal. Each listed charge's lowest state in the main cell was tested by our DFT code's search for lower electronic states. A charged cell is corrected to a lone defect by our own form of the dielectric-slab correction (after Komsa and others, Phys. Rev. X 4, 031044), with r²SCAN+rVV10's static polarisabilities and the far atoms' potentials.", "lab_check_and_known_error": "This kind missed its lab check for levels, sites and ionisation energies, and passed it for the type of doping. The levels were measured by tunnelling in Mo and W dichalcogenides on substrates, while these sheets are free, and are themselves uncertain by 0.1 to 0.35 eV. With spin–orbit shifts added, HSE06's one-electron levels missed 21 measured depths by 0.30 eV on average (14% of the gap, against a mark of 10%), mostly by being shallower, and ordered 87% of clearly different pairs rightly. Its charge transition levels missed 12 by 0.29 eV (15%), the screened hybrid's by 0.27 (14%), and both ordered only 55% rightly. HSE06 had the measured type of doping in 24 of 26 cases, and the site, shape or spin in 10 of 14, some of them measured on thicker crystals, and two hosts' ionisation energies missed by 3% on average. Before doubtful measurements were set aside those were 25 of 29, 10 of 15 and, for three hosts, 6%. No formation energy was checked against a measurement. In r²SCAN+rVV10, and mostly in Mo and W dichalcogenides, a cell about twice as large moved formation energies and levels by 0.02 eV on average (under 1% of the mean energy or gap), though a shallow carrier's can move by 0.2. In that functional VASP repeated 49 formation energies to 0.02 eV on average (0.7% of their mean size), and 99 levels to under 0.01 eV (0.3% of the gap). In 59 cases from across this kind, a search with three times the starts found an HSE06 state that was over 0.1 eV lower (4% of a typical gap) at 10 of 195 charges, by up to 0.85 eV, though at none in a Mo or W dichalcogenide.", "definitions": "A defect counts as named while its guests stay near their sites and no other atom leaves its own by most of a bond. Other defects of the same atoms, such as swaps, weren't searched in full. Charge transition levels are thermodynamic, between the lowest shapes and spins found at each charge, and include the weakly screened energy of charging a sheet in vacuum. Of the band gaps, only the screened hybrid's and G₀W₀'s have that energy too, so a level just beyond another method's edge (a negative depth) can be inside a free sheet's gap. The screened hybrid's depths can be a few tenths of an eV too large, as its gap is mostly wider than G₀W₀'s and lacks spin–orbit coupling. A substrate or a dielectric would narrow the gap, and make donors and acceptors shallower. A carrier spreads over the cell if its mean weight on the outer half of the atoms is over 60% of that on all. A charge that is only such a carrier isn't counted, and a method that doesn't hold a charge has no value for its levels. A defect that is positive at mid-gap acts as a donor, and one that is negative as an acceptor, while a neutral one may still be a deep trap. There two charges are given where a level lies within 0.1 eV, and a neutral defect's spread carrier counts as given up. The screening length is 2π times the in-plane polarisability. One-electron levels are Kohn–Sham eigenvalues above that method's valence band, aligned by the far atoms with no charge correction. They're among the ten bands on either side of the last filled one, less those that spread over the cell. Without spin or spin–orbit coupling each holds two electrons. HSE06's solid reservoirs have r²SCAN+rVV10's cells, which are scaled to its own minimum unless they hold layers, chains or molecules. In a limit that is rich in one of the host's elements, the monolayer sets the other's, and no further compound is considered. A method in which the monolayer is unstable against its elements has no such limits. Heights count from the bent sheet, and nearest atoms are in Å from the defect's middle, with z along the normal. Moments are Hirshfeld's. A small v is a vacancy.", "notes": ["In HSE06 and r²SCAN+rVV10 neutral Na_Ga is metastable, since the same atoms are lower as another defect, which is described at the end. No barrier between them was calculated, and no other neutral value is of that form.", "At the charge +2, HSE06 didn't hold a further hole at the defect.", "In the screened hybrid the charge +1 isn't listed as stable, since it's the lowest only at Fermi levels where the perfect sheet itself traps carriers, or within 0.05 eV of those."], "host_values": {"lattice_constants_Å": {"HSE06": [3.598], "r²SCAN+rVV10": [3.577], "rev-vdW-DF2": [3.61]}, "bonds_in_HSE06_Å": {"Ga–S": [2.33], "Ga–Ga": [2.46]}, "band_gap_eV": {"HSE06": 3.24, "screened hybrid": 4.29, "r²SCAN+rVV10": 2.81, "rev-vdW-DF2": 2.43, "r²SCAN+rVV10 with spin–orbit coupling": 2.8, "G₀W₀ from r²SCAN, on HSE06's structure": 4.25}, "valence_band_from_the_vacuum_eV": {"HSE06": -6.78, "screened hybrid": -7.34, "r²SCAN+rVV10": -6.49, "rev-vdW-DF2": -6.45, "r²SCAN+rVV10 with spin–orbit coupling": -6.49}, "static_screening_length_in_r²SCAN+rVV10_Å": 32.8, "carriers_trapped_by_the_perfect_sheet": {"about": "In the same cells and methods, the sheet with no defect was searched for a pair of holes or of electrons that traps itself, from joined atoms and broken bonds, and in HSE06 for a single carrier, from a few distortions. A positive depth means that they are lower trapped than in the band, and a negative one that the state is metastable. No barrier to trapping was calculated, and none of this was checked against a measurement.", "states": [{"carriers": "two electrons", "structure_in_HSE06": "Of the host's atoms, these have drawn together: Ga–Ga from 4.36 to 2.71 Å. Of the host's atoms, these have drawn apart: Ga–S from 2.33 to 3.26 Å and Ga–S from 2.33 to 3.27 Å.", "transition": "(0/-2)", "below_the_conduction_band_eV": {"HSE06": -0.64, "screened hybrid": -0.13, "r²SCAN+rVV10": -0.77}}, {"carriers": "a hole", "structure_in_HSE06": "No bond is made or broken. The largest moment is 0.12 μB, on Ga.", "transition": "(+1/0)", "above_the_valence_band_eV": {"HSE06": -0.27, "screened hybrid": 0.25}}, {"carriers": "two holes", "structure_in_HSE06": "Of the host's atoms, these have drawn apart: Ga–Ga from 2.46 to 4.32 Å.", "transition": "(+2/0)", "above_the_valence_band_eV": {"HSE06": -0.43, "screened hybrid": 0.01, "r²SCAN+rVV10": -0.83}}]}, "formation_energy_eV_per_formula_unit": {"HSE06": -1.55, "r²SCAN+rVV10": -1.46, "rev-vdW-DF2": -1.28}}, "formation_energy_when_neutral_eV": {"caution": "Some of these results are doubtful; see the notes after them.", "from bcc Na and solid Ga (Cmce)": {"HSE06": 1.26, "r²SCAN+rVV10": 1.25, "rev-vdW-DF2": 1.11}, "on the two limits": "They are lower bounds, since a guest's own compounds with the host's elements may form first, which can raise them by several eV.", "Ga-rich, with Na from bcc Na": {"HSE06": 1.26, "r²SCAN+rVV10": 1.25, "rev-vdW-DF2": 1.11}, "S-rich, with Na from bcc Na": {"HSE06": -0.29, "r²SCAN+rVV10": -0.21, "rev-vdW-DF2": -0.17}, "notes_on_the_results": {"caution": ["At the charge 0 the same atoms were 0.7 eV lower as another defect, in HSE06, which isn't counted."]}}, "charge_with_the_Fermi_level_at_mid_gap": {"HSE06": "0", "screened hybrid": "0", "r²SCAN+rVV10": "0", "rev-vdW-DF2": "0"}, "charges_stable_within_the_gap": {"HSE06": [0, -1, -2], "screened hybrid": [0, -1, -2]}, "charge_transition_levels": [{"transition": "(+1/0)", "caution": "Some of these results are doubtful; see the notes after them.", "from_the_vacuum_eV": {"HSE06": -7.02, "screened hybrid": -7.07, "r²SCAN+rVV10": -6.82, "r²SCAN+rVV10 with spin–orbit coupling": -6.82}, "above_the_valence_band_eV": {"HSE06": -0.25, "screened hybrid": 0.27, "r²SCAN+rVV10": -0.33, "r²SCAN+rVV10 with spin–orbit coupling": -0.33}, "below_the_conduction_band_eV": {"HSE06": 3.48, "screened hybrid": 4.02, "r²SCAN+rVV10": 3.14, "r²SCAN+rVV10 with spin–orbit coupling": 3.13}, "notes_on_the_results": {"caution": ["In HSE06 and the screened hybrid the perfect sheet's own level for trapped holes is deeper than this one or within 0.2 eV of it, so in this step the defect holds them little better, if at all. At the charge 0 the same atoms were 0.7 eV lower as another defect, in HSE06, which isn't counted."]}}, {"transition": "(0/-1)", "caution": "Some of these results are doubtful; see the notes after them.", "from_the_vacuum_eV": {"HSE06": -4.77, "screened hybrid": -4.89, "r²SCAN+rVV10": -4.85, "rev-vdW-DF2": -4.9, "r²SCAN+rVV10 with spin–orbit coupling": -4.85}, "above_the_valence_band_eV": {"HSE06": 2.01, "screened hybrid": 2.45, "r²SCAN+rVV10": 1.64, "rev-vdW-DF2": 1.55, "r²SCAN+rVV10 with spin–orbit coupling": 1.64}, "below_the_conduction_band_eV": {"HSE06": 1.23, "screened hybrid": 1.84, "r²SCAN+rVV10": 1.16, "rev-vdW-DF2": 0.88, "r²SCAN+rVV10 with spin–orbit coupling": 1.16}, "notes_on_the_results": {"caution": ["At the charge 0 the same atoms were 0.7 eV lower as another defect, in HSE06, which isn't counted."]}}, {"transition": "(-1/-2)", "from_the_vacuum_eV": {"HSE06": -3.98, "screened hybrid": -3.97, "r²SCAN+rVV10": -3.97, "rev-vdW-DF2": -4.26, "r²SCAN+rVV10 with spin–orbit coupling": -3.97}, "above_the_valence_band_eV": {"HSE06": 2.8, "screened hybrid": 3.37, "r²SCAN+rVV10": 2.53, "rev-vdW-DF2": 2.18, "r²SCAN+rVV10 with spin–orbit coupling": 2.52}, "below_the_conduction_band_eV": {"HSE06": 0.44, "screened hybrid": 0.92, "r²SCAN+rVV10": 0.28, "rev-vdW-DF2": 0.25, "r²SCAN+rVV10 with spin–orbit coupling": 0.28}}], "agreement_of_the_methods": "HSE06, r²SCAN+rVV10 and rev-vdW-DF2 agree on the sign of the formation energy from the elements, and span 0.15 eV, or 12% of the largest. HSE06, screened hybrid, r²SCAN+rVV10 and rev-vdW-DF2 agree on its charge at mid-gap. From the vacuum, the 3 functionals' (+1/0) levels span 0.25 eV, or 8% of HSE06's gap. From the vacuum, the 4 functionals' (0/-1) levels span 0.13 eV, or 4% of HSE06's gap. From the vacuum, the 4 functionals' (-1/-2) levels span 0.29 eV, or 9% of HSE06's gap.", "states": [{"charge": 1, "method": "HSE06", "net_spin_μB": 1, "structure": "One Ga lies 1.10 Å outwards from a site of Ga, with 3 S at 2.19 Å and 1 Na at 3.37 Å. One Na lies 0.19 Å inwards from a site of Ga, with 3 S at 2.59 (×2) and 2.62 Å and 1 Ga at 3.37 Å. Those two sites are 2.46 Å apart, one above the other.", "largest_moments_μB": ["Ga 0.14", "Ga 0.13", "S 0.09", "S 0.09", "S 0.09", "S 0.09", "S 0.09"], "Bader_charges_e": ["Ga +1.27", "Na +0.83"], "one_electron_levels_in_the_gap_eV": {"HSE06": ["2.79: up, empty, 60% on Ga, 35% on S, 5% on Na", "3.12: up, empty, 46% on S, 43% on Ga, 11% on Na", "0.47: down, empty, 60% on S, 40% on Ga", "2.80: down, empty, 60% on Ga, 34% on S, 5% on Na", "3.12: down, empty, 47% on S, 43% on Ga, 11% on Na"], "r²SCAN+rVV10 with spin–orbit coupling": ["0.01: filled", "0.06: empty", "2.26 (×2): empty", "2.62 (×2): empty"]}, "charge_correction_eV": 0.79, "nearest_atoms": ["Ga -0.01 -0.01 -2.23", "Na 0.01 0.01 1.14", "S -0.02 2.18 -2.24", "S 1.88 -1.11 -2.25", "S -1.92 -1.11 -2.28", "S -1.95 -1.13 2.45", "S 1.93 -1.14 2.44", "S -0.03 2.24 2.44", "Ga -1.79 -3.08 1.36", "Ga -3.57 -0.01 1.36", "Ga 1.74 3.14 1.38", "Ga 3.59 -0.06 1.38", "Ga -3.64 0.09 -1.10", "Ga -1.74 -3.20 -1.10"]}, {"charge": 0, "method": "HSE06", "net_spin_μB": 0, "structure": "One Ga lies 1.07 Å outwards from a site of Ga, with 3 S at 2.19 Å and 1 Na at 3.35 Å. One Na lies 0.18 Å inwards from a site of Ga, with 3 S at 2.59 Å and 1 Ga at 3.35 Å. Those two sites are 2.46 Å apart, one above the other.", "Bader_charges_e": ["Ga +1.26", "Na +0.83"], "one_electron_levels_in_the_gap_eV": {"HSE06": ["2.81: empty, 60% on Ga, 34% on S, 5% on Na", "3.11: empty, 47% on S, 42% on Ga, 11% on Na"], "r²SCAN+rVV10 with spin–orbit coupling": ["2.29 (×2): empty", "2.61 (×2): empty"]}, "nearest_atoms": ["Ga 0.00 0.00 -2.20", "Na 0.00 0.00 1.15", "S -1.90 -1.10 -2.24", "S 0.00 2.19 -2.24", "S 1.89 -1.09 -2.24", "S -1.95 -1.12 2.43", "S 0.00 2.25 2.44", "S 1.95 -1.13 2.44", "Ga 3.61 -0.05 1.38", "Ga -1.76 3.15 1.37", "Ga -3.61 -0.05 1.37", "Ga 1.84 -3.10 1.38", "Ga -1.85 -3.10 1.37", "Ga 1.76 3.15 1.37"]}, {"charge": -1, "method": "HSE06", "net_spin_μB": 1, "structure": "One Na lies 0.33 Å outwards from a site of Ga, with 3 S at 2.57 Å and 1 Ga at 3.07 Å.", "largest_moments_μB": ["Ga 0.45", "S 0.11", "S 0.11", "S 0.11", "Na 0.08"], "Bader_charges_e": ["Na +0.81"], "one_electron_levels_in_the_gap_eV": {"HSE06": ["0.02: up, filled, 62% on S, 37% on Ga", "0.08 (×2): up, filled, 65% on S, 35% on Ga", "0.67: up, filled, 48% on S, 42% on Ga, 9% on Na", "0.04: down, filled, 64% on S, 36% on Ga", "0.09 (×2): down, filled, 65% on S, 35% on Ga", "2.44: down, empty, 49% on Ga, 40% on S, 11% on Na"], "r²SCAN+rVV10 with spin–orbit coupling": ["0.02 (×2): filled", "0.09 (×4): filled", "0.62: filled", "1.91: empty"]}, "charge_correction_eV": 0.78, "nearest_atoms": ["Na 0.00 0.00 1.65", "S 0.00 2.39 2.58", "S 2.07 -1.20 2.58", "S -2.07 -1.20 2.58", "Ga 0.00 0.00 -1.42", "Ga -1.74 3.14 1.37", "Ga 1.74 3.14 1.37", "Ga -1.85 -3.08 1.37", "Ga -3.59 -0.07 1.37", "Ga 1.85 -3.08 1.37", "Ga 3.59 -0.07 1.37"], "next_states_found": [{"higher_by_eV": {"HSE06": 0.21}, "net_spin_μB": 1, "structure": "One Ga lies 1.89 Å outwards from a site of Ga, with 3 S at 2.35 Å. One Na lies 0.82 Å inwards and 0.07 Å sideways from a site of Ga, with 4 S at 2.76 (×3) and 3.03 Å. Those two sites are 2.46 Å apart, one above the other."}]}, {"charge": -2, "method": "HSE06", "net_spin_μB": 0, "structure": "One Na lies 0.66 Å outwards from a site of Ga, with 3 S at 2.57 Å and 1 Ga at 2.91 Å.", "Bader_charges_e": ["Na +0.81"], "one_electron_levels_in_the_gap_eV": {"HSE06": ["0.07 (×2): filled, 63% on S, 37% on Ga", "0.15: filled, 63% on S, 37% on Ga", "0.22 (×2): filled, 64% on S, 36% on Ga", "0.99: filled, 48% on S, 45% on Ga, 7% on Na"], "r²SCAN+rVV10 with spin–orbit coupling": ["0.03 (×4): filled", "0.07 (×4): filled", "0.14 (×2): filled", "0.22 (×4): filled", "1.00 (×2): filled"]}, "charge_correction_eV": 3.15, "nearest_atoms": ["Na 0.00 0.00 2.03", "Ga 0.00 0.00 -0.89", "S 0.00 2.49 2.68", "S 2.15 -1.25 2.67", "S -2.16 -1.25 2.67", "Ga -1.72 3.13 1.35", "Ga 1.85 -3.05 1.35", "Ga 3.56 -0.08 1.35", "Ga 1.71 3.13 1.35", "Ga -1.85 -3.05 1.35", "Ga -3.57 -0.08 1.35"]}], "the_same_neutral_atoms_as_another_defect": {"lower_by_eV": {"HSE06": 0.66, "r²SCAN+rVV10": 0.77}, "method": "HSE06", "net_spin_μB": 0, "structure": "One S lies 1.13 Å inwards and 0.49 Å sideways from a site of S, with 3 Ga at 2.41 (×2) and 2.44 Å and 1 Na at 2.80 Å. One Na lies 1.20 Å beyond the sheet's outer plane of atoms, in line with a site of Ga along the normal, with 3 S at 2.64 (×2) and 2.80 Å. A site of Ga is empty, and around it Ga–S is 4.29 Å, against 4.09 Å in the perfect sheet and S–S is 4.02 Å, against 3.60 Å in the perfect sheet. Those two sites are 2.34 Å apart. The sheet bends by 0.3 Å across the cell."}, "run_times": ["r²SCAN+rVV10 single point in our DFT code (48 atoms): 14 s on 4 vCPUs (AMD EPYC).", "r²SCAN+rVV10 rough relaxations of the search, up to eight in turn, in our DFT code, 17 runs (48 atoms): 41 to 655 s each on 4 vCPUs (AMD EPYC 9755).", "relaxations with a learned potential, and not DFT (48 atoms): 11 s on one shared H100.", "r²SCAN+rVV10 single point in our DFT code, 6 runs (144 atoms): 38 to 218 s each on 16 vCPUs (AMD EPYC, AMD EPYC 9755).", "r²SCAN+rVV10 relaxation in our DFT code, 8 runs (144 atoms): 133 to 364 s each on 16 vCPUs (AMD EPYC 9755, Intel Xeon 6975P-C).", "HSE06 single point in our DFT code (144 atoms): 14 s on one H200.", "HSE06 relaxation in our DFT code, 12 runs (144 atoms): 14 to 33 s each on one H100.", "r²SCAN+rVV10 search for a lower electronic state in our DFT code, 5 runs (144 atoms): 231 to 428 s each on 16 vCPUs (AMD EPYC 9755).", "HSE06 search for a lower electronic state in our DFT code, 5 runs (144 atoms): 31 to 43 s each on one H100.", "screened hybrid single point in our DFT code (144 atoms): 35 s on one H200.", "screened hybrid single point with a search for a lower electronic state in our DFT code, 4 runs (144 atoms): 42 to 108 s each on one H100.", "rev-vdW-DF2 single point in our DFT code (144 atoms): 43 s on 16 vCPUs (AMD EPYC).", "rev-vdW-DF2 relaxation with a search for a lower electronic state in our DFT code, 4 runs (144 atoms): 135 to 334 s each on 16 vCPUs (AMD EPYC 9755, Intel Xeon 6975P-C).", "r²SCAN+rVV10 spin–orbit single point in our DFT code (144 atoms): 12 s on one H200.", "r²SCAN+rVV10 spin–orbit single point with a search for a lower electronic state in our DFT code, 4 runs (144 atoms): 13 to 42 s each on one H100."]}